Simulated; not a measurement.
{"formula": "La3FeBi", "space_group": "P6_3/mmc", "property": "Bader charges", "method": {"name": "r²SCAN+rVV10, with Bader's analysis of the density", "program": "our DFT code", "known_error": "In our tests on over 100 crystals, our DFT code's and VASP's mean charges of an element differed by 0.01 e in the median, and by about 0.3 e at most, in perchlorates, where our DFT code's match a calculation with all the electrons."}, "notes": ["A Bader charge is not an oxidation state: in a salt it's usually smaller, and in an alloy it also counts how the atoms share the space.", "Our own script averages the atoms' charges, and gives any maximum of the density on a bond between two like atoms of a non-metal or metalloid to those atoms.", "Electrons between the atoms, as in an electride, count as an atom's unless the density has a maximum there.", "The values leave out spin–orbit coupling.", "The remaining notes are on the crystal's structure and ground state.", "r²SCAN puts the magnetic metals Cr, Fe and Co too low in energy beside many of their compounds, so one that has been made can seem unstable, most of all where that element is among its competing phases."], "caution": "The crystal's structure or ground state is in some doubt; see the notes after the results.", "structure": {"cell": {"a": 7.438, "c": 5.942}, "sites": [["La", "6h", 0.8263, 0.6526, 0.25], ["Fe", "2a", 0, 0, 0], ["Bi", "2c", "1/3", "2/3", 0.25]], "relaxed_in": "r²SCAN+rVV10", "starting_structure": "a calculated one from the Alexandria database"}, "values": {"mean_charges_e": {"La": 0.95, "Fe": -1.19, "Bi": -1.65}, "mean_basin_volumes_Å3": {"La": 26.0, "Fe": 19.0, "Bi": 45.3}}, "ground_state": {"method": "r²SCAN+rVV10", "program": "our DFT code", "energy_above_hull_meV_per_atom": 172, "magnetic_order": "antiferromagnetic", "kind_of_order_is_decided_in_this_method": false}, "notes_on_the_results": {"notes": ["The remaining notes are on the crystal's structure and ground state.", "Another structure of this formula, one from OQMD in space group R3m, lies 38 meV per atom below the crystal.", "The magnetic order is undecided, since the lowest states are too close to rank with confidence. DFT often gives a metal weak moments that the real one lacks, so this one's may not be real."]}, "run_times": {"this_property": ["Our DFT code, r²SCAN+rVV10 single point with Bader charges, 2 runs (20 atoms, 245 k-points, spin-polarised): 3.5 to 8.1 min each on 16 vCPUs (Intel Xeon)."]}}